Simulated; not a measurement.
{"formula": "V3Rh", "space_group": "Pm-3n", "property": "phonon spectrum", "method": {"name": "harmonic phonons by finite displacements in r²SCAN", "program": "The DFT code for the forces and phonopy 4.13 for the interpolation, with our own scripts for the force constants and sums", "known_error": "In our tests on crystals that r²SCAN makes metals without moments, the entropy at 298 K was typically 2% from the measured one and at worst 13% too low (13 crystals), the highest optical frequency at Γ, without any longitudinal shift, typically 4% and at worst 14% (14), and the zone's boundary wasn't tested."}, "notes": ["The force constants are from frozen waves at 6 distinct wavevectors, on a superlattice that is at least 16 Å across.", "The electrons are smeared by 0.15 eV, which weakens any anomaly that comes from the Fermi surface.", "The sums over the modes are given whether or not the crystal survives to each temperature, and leave out anharmonicity, thermal expansion and the electrons' part.", "The k-points can move a metal's low modes far: in our tests a denser mesh raised one by half in one metal, and made a large imaginary one real in another.", "An instability that the Fermi surface causes between the calculated wavevectors could be missed, as could a weak one to a uniform strain.", "The Debye temperature is that of a Debye spectrum with the same mean frequency, and can lie far from the usual one, which rests on the sound waves.", "The dispersion's lines are in the reciprocal axes of the conventional cell, and run from Γ up to the wave that doubles the primitive cell. A point with * is interpolated, which is least sure for the lowest branches, and can make a real mode imaginary."], "values": {"has_imaginary_modes": false, "highest_frequency_cm-1": 339, "optical_frequencies_at_gamma_cm-1": [155, 155, 155, 160, 160, 160, 229, 229, 229, 237, 237, 237, 284, 284, 284, 287, 287, 287, 323, 323, 337], "frequencies_at_zone_boundary_cm-1": {"X": [108, 108, 116, 116, 158, 158, 177, 177, 202, 202, 225, 225, 232, 232, 243, 243, 262, 262, 267, 267, 306, 306, 332, 332], "M": [133, 133, 154, 160, 162, 175, 184, 188, 201, 201, 203, 229, 229, 231, 231, 247, 249, 250, 258, 279, 279, 300, 300, 339], "R": [168, 168, 168, 168, 168, 168, 194, 194, 194, 194, 194, 194, 210, 210, 210, 210, 279, 279, 279, 279, 279, 279, 284, 284]}, "dispersion_cm-1": {"(ζ, 0, 0)": {"ζ = 0": [0, 0, 0, 155, 155, 155, 160, 160, 160, 229, 229, 229, 237, 237, 237, 284, 284, 284, 287, 287, 287, 323, 323, 337], "ζ = 1/8*": [31, 31, 63, 155, 155, 157, 157, 160, 163, 224, 224, 229, 234, 234, 239, 278, 278, 282, 283, 294, 294, 310, 324, 335], "ζ = 1/4*": [60, 60, 121, 147, 147, 156, 156, 163, 186, 214, 214, 228, 229, 229, 244, 271, 272, 272, 277, 279, 301, 301, 326, 335], "ζ = 3/8*": [87, 87, 132, 132, 157, 157, 164, 171, 205, 205, 211, 226, 226, 231, 253, 254, 254, 269, 269, 270, 305, 305, 328, 335], "ζ = 1/2": [108, 108, 116, 116, 158, 158, 177, 177, 202, 202, 225, 225, 232, 232, 243, 243, 262, 262, 267, 267, 306, 306, 332, 332]}, "(ζ, ζ, 0)": {"ζ = 0": [0, 0, 0, 155, 155, 155, 160, 160, 160, 229, 229, 229, 237, 237, 237, 284, 284, 284, 287, 287, 287, 323, 323, 337], "ζ = 1/8*": [43, 51, 83, 154, 155, 157, 159, 162, 164, 220, 223, 225, 231, 235, 237, 271, 273, 285, 286, 293, 295, 309, 315, 332], "ζ = 1/4": [82, 101, 143, 151, 155, 156, 162, 184, 191, 203, 213, 216, 224, 232, 237, 258, 259, 275, 275, 288, 291, 294, 301, 334], "ζ = 3/8*": [116, 135, 141, 157, 159, 175, 182, 186, 199, 201, 212, 222, 230, 233, 233, 242, 254, 255, 257, 279, 283, 297, 301, 338], "ζ = 1/2": [133, 133, 154, 160, 162, 175, 184, 188, 201, 201, 203, 229, 229, 231, 231, 247, 249, 250, 258, 279, 279, 300, 300, 339]}, "(ζ, ζ, ζ)": {"ζ = 0": [0, 0, 0, 155, 155, 155, 160, 160, 160, 229, 229, 229, 237, 237, 237, 284, 284, 284, 287, 287, 287, 323, 323, 337], "ζ = 1/8*": [60, 60, 98, 154, 157, 157, 161, 165, 165, 220, 221, 221, 232, 232, 234, 269, 269, 288, 289, 292, 292, 310, 310, 323], "ζ = 1/4*": [117, 117, 154, 160, 160, 162, 178, 192, 192, 203, 203, 221, 221, 221, 222, 250, 250, 281, 281, 287, 290, 290, 290, 294], "ζ = 3/8*": [155, 155, 169, 169, 169, 174, 184, 187, 187, 197, 204, 204, 219, 219, 226, 226, 260, 269, 269, 280, 284, 284, 286, 286], "ζ = 1/2": [168, 168, 168, 168, 168, 168, 194, 194, 194, 194, 194, 194, 210, 210, 210, 210, 279, 279, 279, 279, 279, 279, 284, 284]}}, "density_of_states": {"bin_width_cm-1": 20, "percent_of_modes": [0, 0, 0, 1, 1, 2, 5, 9, 11, 9, 11, 14, 8, 9, 13, 4, 3]}, "mean_frequency_cm-1": 219, "mean_frequency_by_element_cm-1": {"V": 233, "Rh": 176}, "debye_temperature_of_the_mean_frequency_K": 420, "widest_gap_cm-1": 0, "zero_point_energy_meV_per_atom": 40.7, "vibrational_free_energy_meV_per_atom": {"50 K": 41, "100 K": 39, "200 K": 27, "298 K": 5, "600 K": -105, "1000 K": -309}, "vibrational_entropy_J_per_K_mol_atoms": {"50 K": 0.9, "100 K": 5.9, "200 K": 17.3, "298 K": 25.9, "600 K": 42.4, "1000 K": 55.0}, "isochoric_heat_capacity_J_per_K_mol_atoms": {"50 K": 3.1, "100 K": 11.9, "200 K": 20.2, "298 K": 22.6, "600 K": 24.3, "1000 K": 24.7}, "isochoric_specific_heat_at_298_K_J_per_g_K": 0.354, "mean_on_site_force_constant_N_per_m": {"V": 172, "Rh": 203}, "rms_displacement_along_one_axis_at_298_K_Å": {"V": 0.062, "Rh": 0.057}, "rms_displacement_along_one_axis_at_0_K_Å": {"V": 0.039, "Rh": 0.032}}, "structure": {"cell": {"a": 4.747}, "sites": [["V", "6c", 0.25, 0, 0.5], ["Rh", "2a", 0, 0, 0]], "relaxed_in": "r²SCAN", "starting_structure": "a measured one from the Crystallography Open Database"}, "ground_state": {"method": "r²SCAN", "program": "dft", "energy_above_hull_meV_per_atom": 0, "magnetic_order": "none"}, "notes_on_the_results": {"notes": ["The zone's boundary is listed only where a wave doubles the cell. The softest mode there has 51% of its kinetic energy on V and 49% on Rh, and moves the atoms mostly across the wavevector.", "The spectrum has no gap wider than 6 cm⁻¹."]}, "run_times": {"this_property": ["r²SCAN single point (8 atoms, 864 k-points): 4 s on 4 vCPUs (AMD EPYC).", "r²SCAN single point, 15 runs: from 23 s (8 atoms, 864 k-points) to 4.7 min (32 atoms, 216 k-points) on 16 vCPUs, summing to 30 min.", "phonopy, phonon spectrum and thermal properties from given force constants (8 atoms): 2 s on 4 vCPUs (Intel Xeon).", "phonopy, phonon density of states from given force constants (8 atoms): 1 s on 4 vCPUs (Intel Xeon).", "phonopy, phonon dispersion from given force constants (8 atoms): 1 s on 4 vCPUs (Intel Xeon).", "Together these used 7.9 vCPU-hours."]}}